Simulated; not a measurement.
{"formula": "NaRuO(AsO4)", "space_group": "C2/c", "property": "magnetic ground state among collinear orders", "method": {"name": "r²SCAN", "program": "dft", "known_error": "On insulators without a U in our tests, it told rightly whether a magnet has a net moment or is an antiferromagnet in 124 of 135, missed measured ordered moments by 0.4 μB on average, and gave an order to 9 of 22 that really have none. Its competing phases and elements may have used any of our builds. Put on one zero, their energies agreed within 0.13 meV per atom in nine of ten, but about one magnetic run in fifty ended in another state."}, "notes": ["The moments are spins alone, and a site's is that within a sphere whose radius is about 0.4 of its atom's shortest bond. That holds only a third to three quarters of a 4d or 5d ion's spin."], "caution": "Some of these results are doubtful; see the notes after them.", "values": {"magnetic_order": "antiferromagnetic", "kind_of_order_is_decided_in_this_method": true, "net_moment_μB_per_formula_unit": 0.0, "site_moments_μB": {"Ru": [0.76, -0.76]}, "list_of_orders": [{"order": "the ground state's order (spins opposed in all of the Ru–Ru pairs at 3.56 Å and all at 5.53 Å)", "energy_meV_per_magnetic_atom": -197}, {"order": "spins opposed in all of the Ru–Ru pairs at 3.56 Å and half at 5.53 Å", "energy_meV_per_magnetic_atom": -197}, {"order": "spins opposed in all of the Ru–Ru pairs at 3.56 Å and none at 5.53 Å", "energy_meV_per_magnetic_atom": -196}, {"order": "spins opposed in half of the Ru–Ru pairs at 3.56 Å and half at 5.53 Å", "energy_meV_per_magnetic_atom": -59}, {"order": "parallel spins (0.6 μB on Ru)", "energy_meV_per_magnetic_atom": 0}]}, "structure": {"cell": {"a": 6.723, "b": 8.775, "c": 7.11, "beta": 114.24}, "sites": [["Na", "4e", 0, 0.3303, 0.25], ["Ru", "4a", 0, 0, 0], ["As", "4e", 0, 0.6846, 0.25], ["O", "4e", 0, 0.0592, 0.25], ["O", "8f", 0.1182, 0.2094, 0.6234], ["O", "8f", 0.1826, 0.4338, 0.9233]], "relaxed_in": "r²SCAN", "starting_structure": "a calculated one from the Alexandria database"}, "ground_state": {"method": "r²SCAN", "program": "dft", "energy_above_hull_meV_per_atom": 0}, "notes_on_the_results": {"notes": ["By their coarse meshes of k-points, the list's energies can be several meV off.", "Spins are opposed in all of the Ru–Ru pairs at 3.56 Å. The spins form alternating (1 0 −1) layers, 2.9 Å apart. The pairs that O bridges at over 140° are Ru–O–Ru at 3.56 Å (147°), all opposed.", "This is the lowest state found from 22 collinear starts. The list's distances and energies, per Ru, are from rougher runs with fewer k-points, on one structure close to the final one. With the two compared states relaxed and with the full k-points, this state lies 129 meV per Ru below the state without moments. The list leaves out further states, from +4.4 up. In the list, the state at 0 is a metal.", "Without a U, the gap in r²SCAN of a compound with moments on an open d shell can be several times too narrow.", "The ground state leaves out spin–orbit coupling, which is strong on Ru, and can change or remove the moments, and with them the order and any gap."]}}